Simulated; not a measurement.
{"formula": "CdZnS2", "space_group": "P-4m2", "property": "Seebeck coefficient against doping and temperature", "of": {"carriers": "holes"}, "method": {"name": "Boltzmann equation at a constant relaxation time, on r²SCAN's bands with spin–orbit coupling", "program": "The DFT code and BoltzTraP2 26.3.1", "known_error": "In our only tests with gaps over 1 eV in r²SCAN, on three oxides and TiCoSb, whose gaps reach 2.2 eV, it fell short of all 14 measured coefficients, typically by a third."}, "notes": ["BoltzTraP2 interpolated the bands from 140 k-points that symmetry leaves distinct, and misses further points near the edges by about 1 meV.", "Each mass is that of one parabolic band with as many holes and the same conductivity or Seebeck coefficient.", "The values without an axis are for grains of all orientations side by side.", "While one sign of carrier conducts, the coefficient depends on how the relaxation time changes with energy, and not on its length. The second set of values has scattering in proportion to the density of states, which in doped crystals missed measurements by more, nearly always falling short, and sometimes had the wrong sign.", "Doping only moves the Fermi level in the static crystal's bands, which is crude at 10²¹ per cm³. Phonon drag and polarons are left out, and whether the crystal can be so doped or so heated isn't calculated.", "The remaining notes are on the crystal's structure and ground state.", "The gap in r²SCAN is typically 20 to 30% too narrow, by our tests."], "values": {"net_doping_per_cm3": [1e+18, 1e+19, 1e+20, 1e+21], "seebeck_coefficient_microvolt_per_K": {"300 K": [543, 348, 170, 68], "600 K": [662, 464, 274, 124], "900 K": [732, 534, 340, 168]}, "seebeck_coefficient_with_scattering_by_density_of_states_microvolt_per_K": {"300 K": [447, 258, 104, 34], "600 K": [571, 374, 190, 70], "900 K": [643, 445, 254, 103]}, "seebeck_coefficient_by_axis_microvolt_per_K": {"a": {"300 K": [542, 347, 168, 66], "600 K": [657, 460, 270, 123], "900 K": [730, 532, 337, 168]}, "c": {"300 K": [546, 351, 177, 72], "600 K": [672, 474, 284, 127], "900 K": [738, 540, 345, 166]}}, "conductivity_over_relaxation_time_1e18_per_ohm_m_s": {"300 K": [0.035, 0.35, 3.4, 29], "600 K": [0.032, 0.32, 3.1, 28], "900 K": [0.03, 0.3, 2.9, 28]}, "conductivity_over_relaxation_time_by_axis_1e18_per_ohm_m_s": {"a": {"300 K": [0.037, 0.37, 3.6, 28], "600 K": [0.033, 0.33, 3.2, 28], "900 K": [0.03, 0.3, 3.0, 28]}, "c": {"300 K": [0.031, 0.31, 3.0, 30], "600 K": [0.03, 0.3, 2.9, 29], "900 K": [0.029, 0.29, 2.9, 28]}}, "fermi_level_below_the_valence_band_top_eV": {"300 K": [-0.09, -0.03, 0.05, 0.2], "600 K": [-0.25, -0.13, 0.0, 0.19], "900 K": [-0.44, -0.26, -0.07, 0.16]}, "conductivity_mass_in_electron_masses": {"300 K": [0.8, 0.81, 0.84, 0.98], "600 K": [0.89, 0.89, 0.91, 0.99], "900 K": [0.95, 0.95, 0.96, 1.0]}, "seebeck_mass_in_electron_masses": {"300 K": [1.5, 1.5, 1.6, 2.3], "600 K": [1.8, 1.8, 1.9, 2.4], "900 K": [2.1, 2.1, 2.2, 2.4]}, "highest_power_factor_over_relaxation_time_1e10_W_per_m_K2_s": {"300 K": 13, "600 K": 44, "900 K": 78}, "doping_at_that_power_factor_per_cm3": {"300 K": 1e+21, "600 K": 1e+21, "900 K": 1e+21}, "seebeck_coefficient_at_that_power_factor_microvolt_per_K": {"300 K": 68, "600 K": 124, "900 K": 168}, "with_a_coefficient_of_at_least_100_microvolt_per_K": {"highest_power_factor_over_relaxation_time_1e10_W_per_m_K2_s": {"300 K": 11}, "doping_at_that_power_factor_per_cm3": {"300 K": 4e+20}, "seebeck_coefficient_at_that_power_factor_microvolt_per_K": {"300 K": 100}}, "gap_of_these_bands_eV": 1.91}, "structure": {"cell": {"a": 3.955, "c": 5.705}, "sites": [["Cd", "1a", 0, 0, 0], ["Zn", "1c", 0.5, 0.5, 0.5], ["S", "2g", 0, 0.5, 0.276]], "relaxed_in": "r²SCAN", "starting_structure": "a calculated one from the Materials Project"}, "ground_state": {"method": "r²SCAN", "program": "dft", "energy_above_hull_meV_per_atom": 20, "magnetic_order": "none"}, "notes_on_the_results": {"notes": ["The bands have a gap of 1.91 eV, against a gap of 1.93 eV without spin–orbit coupling.", "Within 0.3 eV of their top, the valence bands have maxima at Γ (one valley), at Γ (one valley, 0.03 eV lower) and at Γ (one valley, 0.19 eV lower).", "The highest power factor is sought among the dopings of 10¹⁷ to 10²¹ per cm³ that give the coefficient the carriers' own sign, and leave the Fermi level within 0.5 eV of the gap. At 300, 600 and 900 K it is still rising at one of those limits. At 300 K its coefficient is under 100 μV/K in size, so the carriers' own conduction of heat would leave a poor thermoelectric.", "The remaining notes are on the crystal's structure and ground state.", "Another structure of this formula, one built by analogy in space group I-42d, lies 12 meV per atom below the crystal."]}, "run_times": {"this_property": ["r²SCAN+SOC single point with band energies, 4 runs (4 atoms, 96 k-points): from 7 s (bands at 8 k-points) to 16 s (bands at 68 k-points) on 4 vCPUs (AMD EPYC), summing to 46 s.", "BoltzTraP2, band interpolation and Boltzmann transport (4 atoms, 10 bands, 140 irreducible k-points): 21 s on 4 vCPUs (AMD EPYC).", "BoltzTraP2, band interpolation and search for valleys (4 atoms, 10 bands, 140 irreducible k-points): 23 s on 4 vCPUs (AMD EPYC).", "Together these used 6.0 vCPU-minutes."]}}